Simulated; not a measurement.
{"material": "amorphous SiO₂/largely crystalline HfO₂ with an oxide layer of 50% In and 50% Nb, at 10.9×10¹⁴ cations/cm²", "family": "thinner and thicker dipole layers between amorphous silica and largely crystalline hafnia", "design": {"dopant": "Nb", "codopant": "In", "share": 50, "cations": 12}, "added_cations_1e14_per_cm2": {"In": 5.44, "Nb": 5.44}, "method": "Learned potentials made this structure. NEP89 quenched the two films, and PET-MAD relaxed them, and then, with every mass set to 25 u, melted the middle of the stack at 5000 K, held it at 3200 K for 4.5 ps, cooled it to 1400 K in 9 ps and then to 100 K, and relaxed it. r²SCAN at 500 eV (PAW, Γ point, dipole correction) then relaxed it for up to 12 steps, towards 0.12 eV/Å. Atoms tagged 0 stayed where the potentials put them, and those tagged 2 moved as one body. The undoped stacks' and crystalline oxides' values were calculated beforehand in the DFT code, with the same PAW files. A threshold shift is the vacuum step of a blank, which is the same stack with a layer of HfO₂, less this stack's. The blank's layer has as many cations as this one. What HSE06 adds to the blank is taken from a blank with eight. No cell was tested for whether bonds still join the silica to the hafnia.", "check_against_measurements": "At this dose the method failed its check. With La, Al and Y, mean shifts from the blank were 0.37 V off, where predicting no shift gives 0.29, though the three came out in the measured order. From the stack with no layer, which wasn't the check's zero, they were 0.20 V off. The measured values were interpolated or scaled from other doses, and the other elements and quantities are unchecked at this one. No measured shift was compared for In. No measured shift was compared for Nb.", "limits": "There is no silicon channel, gate metal or fixed charge, and the layer was put at the interface by hand. The potentials have no explicit long-range electrostatics. PET-MAD's energies favour large dipoles more than r²SCAN's do, so it probably exaggerates differences between layers. The slab's free faces can set its gap. The melt's height is fixed by an assumed volume for each oxide, which the added thickness mostly repeats.", "note": "This is one small glass. Its step scatters from glass to glass by 0.6 to 1.2 V, depending on the layer, so only the mean of many is a prediction. A state's shares are as the DFT code divides it among the atoms, and another division would give other shares.", "zero_of_the_shifts": "The blank only adds HfO₂ to HfO₂, which should shift nothing, yet its vacuum step lies 0.41 ± 0.05 V from that of the stack with no layer, for an unknown cause. So the zero of these shifts is unsure by about that much, and those from the blank were mostly more negative than the measured ones. This layer's mean shift is negative from the blank and positive from the stack with no layer, so the calculation doesn't show which way it moves a threshold.", "threshold_shift_of_all_cells_V": {"mean": -0.185, "standard_error": 0.071, "cells": 127, "mean_from_the_stack_with_no_layer": 0.226}, "r2SCAN": {"vacuum_step_hafnia_less_silica_eV": -0.969, "slab_gap_eV": 2.798, "highest_filled_state_shares": {"Si": 0.0, "O": 0.94, "Hf": 0.06, "In": 0.0, "Nb": 0.0}, "lowest_empty_state_shares": {"Si": 0.01, "O": 0.34, "Hf": 0.03, "In": 0.06, "Nb": 0.56}, "threshold_shift_V": 0.264, "largest_force_left_eV_per_angstrom": 0.336, "dopants": {"In": {"effective_coordination_number": 4.84, "oxygen_bond_angstrom": 2.152, "share_of_its_oxygens_on_Si": 0.2, "share_of_its_oxygens_on_Hf": 0.56}, "Nb": {"effective_coordination_number": 4.3, "oxygen_bond_angstrom": 1.897, "share_of_its_oxygens_on_Si": 0.08, "share_of_its_oxygens_on_Hf": 0.5}}, "Si_O_Si_bridges": 44, "oxygens_on_one_Si": 8, "O_O_bonds": 0}, "structure_from_the_learned_potentials": {"cell_angstrom": [10.5, 10.5, 31.0], "elements": "Si Si O O Si O Si O O O O O Si O O O Si O O O O Si O O Si O O O O O Si O O O O O O Si O O Si O O O Si O O O O O O Si O Si O O O Si O Si Si O Si Si Si Si Si O Si O Si O O O O Hf O Hf O O Hf O O Hf Hf Hf O Hf Hf O Hf O O O O O O O O Hf Hf O O O Hf Hf O Hf O O O O O Hf O O Hf Hf O O O Hf O O O O O Hf O O O Hf Hf O O O O Hf Hf Hf O O O O O O In Nb In O O O O O O O O Nb In O O O O Nb O O O Nb O Nb O O O In O O In Nb In O", "tags": "111011001010100101001111001110011000111011100111001000000111101000000110222122221111121121111222212122212212221121122211112111211122212211212121111111111111111111111111111111111111", "positions_angstrom": [[9.263, 6.668, 11.759], [0.375, 4.27, 11.893], [9.396, 7.421, 10.29], [8.092, 8.083, 7.895], [0.23, 2.951, 9.228], [4.872, 5.465, 14.394], [3.524, 4.917, 7.92], [3.116, 3.634, 6.976], [0.223, 8.751, 12.504], [4.098, 6.416, 5.428], [4.135, 3.056, 11.536], [0.769, 2.7, 5.999], [0.623, 9.761, 11.316], [2.774, 8.664, 6.398], [2.64, 6.227, 7.561], [7.741, 1.381, 9.714], [5.498, 5.743, 6.06], [0.466, 4.226, 10.208], [1.29, 6.825, 5.472], [4.812, 10.078, 5.992], [3.523, 0.634, 10.923], [4.378, 4.514, 10.802], [0.11, 5.865, 12.155], [1.807, 9.318, 10.297], [6.309, 0.128, 6.186], [5.06, 5.32, 7.567], [9.299, 1.12, 14.754], [3.969, 5.614, 11.871], [3.444, 4.595, 9.491], [6.863, 2.955, 7.63], [2.055, 2.389, 6.955], [5.217, 1.948, 9.451], [4.36, 8.689, 10.494], [10.346, 6.828, 7.814], [1.585, 2.335, 8.514], [8.13, 5.674, 8.908], [1.006, 0.588, 12.242], [6.945, 0.131, 12.435], [5.829, 1.224, 12.034], [6.619, 6.899, 6.004], [8.996, 0.898, 10.591], [10.134, 1.97, 10.328], [6.315, 7.056, 10.321], [3.594, 10.123, 8.427], [2.75, 7.057, 6.167], [8.104, 5.519, 11.488], [5.953, 4.517, 10.336], [6.707, 9.325, 11.536], [6.418, 1.572, 5.427], [9.166, 7.465, 5.573], [8.399, 0.763, 12.112], [3.431, 10.082, 6.821], [10.021, 4.987, 6.062], [7.791, 7.989, 6.287], [2.642, 0.963, 6.457], [6.151, 4.342, 5.453], [6.517, 0.387, 7.772], [5.637, 8.129, 11.31], [9.817, 10.034, 10.352], [3.309, 9.78, 9.984], [4.752, 1.682, 10.956], [9.66, 3.036, 7.982], [7.118, 5.645, 10.219], [9.029, 7.041, 8.734], [10.364, 6.546, 6.203], [6.956, 3.012, 5.996], [6.589, 1.735, 8.657], [8.534, 3.008, 5.6], [9.867, 3.431, 6.408], [9.741, 3.385, 12.664], [4.145, 6.441, 13.268], [7.341, 9.453, 5.734], [6.046, 7.369, 25.567], [8.438, 9.118, 23.559], [3.238, 0.368, 25.514], [5.777, 0.356, 20.29], [5.717, 2.119, 23.756], [9.855, 0.365, 24.045], [6.045, 0.369, 25.567], [3.188, 9.12, 23.557], [0.144, 7.233, 19.993], [9.16, 5.18, 14.636], [1.548, 2.843, 20.755], [3.203, 1.992, 21.455], [5.187, 3.473, 15.076], [7.189, 9.118, 25.144], [1.711, 8.421, 20.356], [8.317, 2.004, 21.316], [4.604, 7.369, 24.04], [3.455, 4.353, 19.314], [2.994, 9.335, 21.529], [9.121, 3.422, 16.463], [5.794, 5.561, 20.567], [5.717, 5.618, 23.755], [3.188, 2.12, 23.558], [0.796, 0.365, 25.57], [3.188, 5.622, 23.558], [8.963, 6.264, 17.218], [8.486, 3.87, 25.519], [7.816, 5.526, 21.534], [1.941, 5.616, 25.145], [6.045, 3.87, 25.568], [0.466, 9.117, 23.757], [4.225, 9.336, 19.812], [7.19, 5.618, 25.145], [1.941, 2.116, 25.145], [9.205, 5.627, 19.961], [7.19, 2.118, 25.145], [0.796, 3.867, 25.573], [3.236, 3.868, 25.513], [7.098, 3.659, 21.523], [4.206, 7.409, 21.875], [8.438, 2.12, 23.56], [5.569, 7.571, 20.115], [2.684, 2.333, 17.08], [3.238, 7.369, 25.516], [9.853, 7.366, 24.045], [4.604, 3.87, 24.041], [7.094, 0.34, 21.778], [9.336, 3.022, 19.543], [9.559, 0.366, 21.818], [3.449, 5.583, 21.122], [0.466, 5.617, 23.758], [9.275, 8.61, 19.519], [10.362, 8.053, 15.27], [7.11, 7.438, 21.554], [0.465, 2.117, 23.76], [2.757, 8.252, 18.456], [4.128, 3.842, 21.902], [1.063, 7.316, 18.131], [0.797, 7.366, 25.57], [1.942, 9.115, 25.144], [9.853, 3.866, 24.046], [2.363, 10.096, 17.506], [8.487, 7.369, 25.52], [8.487, 0.367, 25.518], [6.854, 9.213, 19.786], [8.39, 9.166, 21.392], [4.605, 0.37, 24.042], [8.848, 3.047, 14.403], [5.716, 9.119, 23.754], [1.97, 0.439, 21.535], [8.438, 5.621, 23.56], [6.921, 3.282, 14.165], [2.807, 7.079, 13.835], [9.746, 7.54, 21.886], [1.731, 7.063, 15.57], [8.898, 4.44, 17.95], [5.737, 3.588, 19.713], [5.212, 7.6, 12.782], [7.061, 7.242, 15.591], [1.772, 3.804, 12.545], [7.545, 9.867, 16.973], [3.806, 2.146, 14.491], [9.638, 3.853, 21.95], [1.382, 5.635, 20.848], [6.828, 10.32, 14.012], [2.559, 4.135, 17.652], [7.976, 8.081, 17.965], [3.737, 6.807, 19.444], [2.005, 5.136, 16.232], [1.811, 0.356, 14.828], [6.122, 7.207, 18.194], [0.267, 4.019, 20.392], [7.135, 4.323, 18.291], [4.432, 1.897, 19.851], [8.615, 7.42, 13.084], [2.997, 0.671, 16.202], [4.678, 10.21, 16.024], [8.766, 6.881, 14.919], [7.033, 1.779, 19.692], [0.756, 4.314, 18.436], [6.13, 1.99, 16.288], [2.341, 1.942, 13.002], [3.484, 7.57, 16.679], [4.489, 0.333, 21.944], [10.424, 10.068, 14.082], [6.474, 0.262, 15.821], [5.234, 6.441, 16.455], [4.59, 4.412, 16.802]]}, "structure_after_r2SCAN": {"cell_angstrom": [10.5, 10.5, 31.0], "elements": "Si Si O O Si O Si O O O O O Si O O O Si O O O O Si O O Si O O O O O Si O O O O O O Si O O Si O O O Si O O O O O O Si O Si O O O Si O Si Si O Si Si Si Si Si O Si O Si O O O O Hf O Hf O O Hf O O Hf Hf Hf O Hf Hf O Hf O O O O O O O O Hf Hf O O O Hf Hf O Hf O O O O O Hf O O Hf Hf O O O Hf O O O O O Hf O O O Hf Hf O O O O Hf Hf Hf O O O O O O In Nb In O O O O O O O O Nb In O O O O Nb O O O Nb O Nb O O O In O O In Nb In O", "tags": "111011001010100101001111001110011000111011100111001000000111101000000110222122221111121121111222212122212212221121122211112111211122212211212121111111111111111111111111111111111111", "positions_angstrom": [[9.278, 6.659, 11.703], [0.442, 4.293, 11.852], [9.426, 7.43, 10.263], [8.092, 8.083, 7.895], [0.236, 2.966, 9.215], [5.018, 5.597, 14.295], [3.524, 4.917, 7.92], [3.116, 3.634, 6.976], [0.27, 8.812, 12.441], [4.098, 6.416, 5.428], [4.163, 3.027, 11.512], [0.769, 2.7, 5.999], [0.629, 9.801, 11.238], [2.774, 8.664, 6.398], [2.64, 6.227, 7.561], [7.752, 1.402, 9.696], [5.498, 5.743, 6.06], [0.481, 4.251, 10.174], [1.29, 6.825, 5.472], [4.812, 10.078, 5.992], [3.587, 0.562, 10.94], [4.409, 4.483, 10.781], [0.119, 5.869, 12.131], [1.809, 9.322, 10.24], [6.309, 0.128, 6.186], [5.06, 5.32, 7.567], [8.961, 1.027, 14.704], [4.055, 5.611, 11.836], [3.454, 4.58, 9.487], [6.863, 2.955, 7.63], [2.055, 2.389, 6.955], [5.217, 1.922, 9.448], [4.33, 8.593, 10.386], [10.346, 6.828, 7.814], [1.585, 2.335, 8.514], [8.13, 5.674, 8.908], [0.98, 0.659, 12.131], [6.979, 0.043, 12.32], [5.885, 1.196, 12.018], [6.619, 6.899, 6.004], [9.02, 0.897, 10.531], [10.126, 2.005, 10.316], [6.316, 7.003, 10.267], [3.594, 10.123, 8.427], [2.75, 7.057, 6.167], [8.13, 5.501, 11.46], [5.98, 4.462, 10.306], [6.706, 9.344, 11.292], [6.418, 1.572, 5.427], [9.166, 7.465, 5.573], [8.441, 0.694, 12.046], [3.431, 10.082, 6.821], [10.021, 4.987, 6.062], [7.791, 7.989, 6.287], [2.642, 0.963, 6.457], [6.151, 4.342, 5.453], [6.517, 0.387, 7.772], [5.645, 8.126, 11.189], [9.848, 10.052, 10.228], [3.319, 9.751, 9.966], [4.786, 1.645, 10.96], [9.66, 3.036, 7.982], [7.125, 5.604, 10.204], [9.029, 7.041, 8.734], [10.364, 6.546, 6.203], [6.956, 3.012, 5.996], [6.589, 1.735, 8.657], [8.534, 3.008, 5.6], [9.867, 3.431, 6.408], [9.87, 3.338, 12.652], [4.201, 6.516, 13.185], [7.341, 9.453, 5.734], [6.41, 7.446, 25.222], [8.803, 9.195, 23.215], [3.603, 0.445, 25.169], [6.146, 0.424, 19.939], [6.082, 2.196, 23.411], [10.22, 0.442, 23.7], [6.41, 0.446, 25.222], [3.553, 9.197, 23.212], [0.492, 7.316, 19.652], [9.036, 5.21, 14.438], [1.877, 2.974, 20.579], [3.566, 2.075, 21.109], [5.39, 3.562, 14.794], [7.554, 9.195, 24.799], [2.068, 8.483, 20.02], [8.682, 2.074, 20.962], [4.968, 7.446, 23.695], [3.746, 4.418, 19.08], [3.348, 9.421, 21.198], [9.507, 3.454, 16.177], [6.148, 5.615, 20.265], [6.082, 5.695, 23.41], [3.552, 2.197, 23.213], [1.161, 0.442, 25.225], [3.552, 5.699, 23.213], [9.289, 6.329, 16.914], [8.851, 3.947, 25.174], [8.163, 5.561, 21.21], [2.306, 5.693, 24.8], [6.41, 3.947, 25.224], [0.831, 9.194, 23.412], [4.589, 9.402, 19.482], [7.555, 5.695, 24.8], [2.306, 2.193, 24.8], [9.548, 5.706, 19.632], [7.555, 2.195, 24.8], [1.16, 3.944, 25.228], [3.601, 3.946, 25.168], [7.433, 3.699, 21.186], [4.566, 7.487, 21.544], [8.802, 2.197, 23.216], [5.935, 7.623, 19.84], [2.955, 2.396, 16.926], [3.602, 7.446, 25.171], [10.218, 7.443, 23.7], [4.969, 3.947, 23.696], [7.45, 0.421, 21.432], [9.705, 3.085, 19.23], [9.919, 0.438, 21.47], [3.785, 5.652, 20.822], [0.83, 5.694, 23.413], [9.641, 8.697, 19.178], [10.462, 8.185, 15.143], [7.495, 7.492, 21.244], [0.83, 2.194, 23.415], [3.15, 8.369, 18.174], [4.506, 3.912, 21.574], [1.427, 7.432, 17.744], [1.162, 7.443, 25.225], [2.307, 9.192, 24.799], [10.218, 3.943, 23.701], [2.709, 10.181, 17.247], [8.852, 7.446, 25.175], [8.852, 0.444, 25.173], [7.216, 9.262, 19.483], [8.758, 9.241, 21.06], [4.97, 0.447, 23.697], [8.757, 3.155, 14.242], [6.081, 9.196, 23.409], [2.333, 0.519, 21.12], [8.802, 5.698, 23.215], [6.949, 3.544, 13.608], [2.836, 7.117, 13.725], [10.144, 7.642, 21.531], [1.88, 7.184, 15.546], [9.266, 4.493, 17.655], [6.087, 3.659, 19.386], [5.241, 7.687, 12.687], [7.281, 7.449, 15.447], [1.857, 3.862, 12.465], [7.874, 10.022, 16.801], [3.939, 2.299, 14.321], [9.943, 3.972, 21.616], [1.729, 5.747, 20.536], [6.87, 10.09, 13.849], [2.928, 4.224, 17.381], [8.297, 8.183, 17.667], [4.101, 6.867, 19.117], [2.328, 5.197, 15.964], [1.9, 0.557, 14.652], [6.496, 7.22, 17.95], [0.622, 4.126, 20.081], [7.508, 4.374, 17.987], [4.795, 1.967, 19.499], [8.658, 7.508, 12.953], [3.291, 0.806, 15.957], [5.086, 10.749, 15.862], [8.914, 6.961, 14.773], [7.402, 1.838, 19.335], [1.065, 4.439, 18.157], [6.781, 2.316, 15.81], [2.35, 1.984, 12.949], [3.836, 7.729, 16.388], [4.847, 0.413, 21.595], [10.5, 10.158, 13.998], [7.078, 0.493, 15.524], [5.499, 6.511, 16.267], [4.892, 4.443, 16.627]]}, "run_times": ["melt and quench of 2 cells with the learned potential PET-MAD, 64 runs (180 atoms): 2,372 to 5,645 s each on 4 vCPUs (AMD EPYC, Intel Xeon).", "r²SCAN relaxation, 128 runs (180 atoms): 135 to 1,018 s each on 16 vCPUs (AMD EPYC, Intel Xeon).", "HSE06 single point, 4 runs (180 atoms): 771 to 895 s each on 16 vCPUs (AMD EPYC)."]}